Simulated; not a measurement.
{"formula": "AgInGeSe4", "space_group": "I-4", "property": "band gap under pressure", "method": {"name": "r²SCAN+rVV10, from cells of slightly less and more volume with the shape and atoms relaxed, at 0 K", "program": "dft", "known_error": "In our tests of r²SCAN on nine mostly stiff crystals without moments, the gap's dE/d ln V was on average 1.0 eV from the measured one and its dE/dP 7 meV per GPa, though a soft crystal's error per GPa can be many times that."}, "notes": ["The remaining notes are on the crystal's structure and ground state.", "r²SCAN+rVV10 puts Cu's and Ag's filled d levels too high, so such a compound's gap is typically 0.6 to 1.1 eV too narrow, and can close."], "structure": {"cell": {"a": 5.772, "c": 10.904}, "sites": [["Ag", "2a", 0, 0, 0], ["In", "2c", 0, 0.5, 0.25], ["Ge", "2b", 0, 0, 0.5], ["Se", "8g", 0.2012, 0.2572, 0.6324]], "relaxed_in": "r²SCAN+rVV10", "starting_structure": "a calculated one from the Materials Project"}, "values": {"gap_slope_with_pressure_meV_per_GPa": 37.7, "gap_slope_with_log_volume_eV": -1.41, "least_direct_gap_slope_with_log_volume_eV": -1.41, "hydrostatic_bulk_modulus_GPa": 37.3}, "ground_state": {"method": "r²SCAN+rVV10", "program": "dft", "energy_above_hull_meV_per_atom": 0, "band_gap_eV": 1.36, "magnetic_order": "none"}, "notes_on_the_results": {"notes": ["With 2% less and more volume (steps of 0.02 in ln V), and the shape and atoms relaxed, the pressure changes by +0.79 and −0.70 GPa, which is a bulk modulus of 37.3 GPa. Each 1% of volume changes a by 0.33% and c by 0.33%.", "The r²SCAN+rVV10 gap changes by +28 meV when squeezed and by −28 meV when stretched, so dE/d ln V is −1.41 eV and dE/dP is 37.7 meV per GPa.", "The gap stays direct, so the least direct gap has nearly the same slope."]}, "run_times": {"this_property": ["r²SCAN+rVV10 relaxation in a fixed cell, 7 runs (7 atoms, 200 k-points): from 7 s (1 step) to 19 s (4 steps) on 16 vCPUs (AMD EPYC), summing to 81 s.", "r²SCAN+rVV10 single point with band energies, 3 runs (7 atoms, 4×4×4 k-mesh, bands at 44 k-points): 14 to 16 s each on 4 vCPUs (AMD EPYC), summing to 44 s.", "Together these used 25 vCPU-minutes."]}}